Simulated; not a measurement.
{"formula": "CuScHfSe4", "space_group": "Imma", "property": "point defect", "of": {"defect": "Cu on Sc's site"}, "method": {"name": "HSE06 supercell at one k-point, with the atoms held where r²SCAN left them after a search in PBEsol, and corrected for its size", "program": "VASP 6.6.1, with our DFT code for the band gap and the permittivities, our DFT code for the step to the valence-band top, and pydefect 0.10.1 for the correction", "known_error": "This sort of defect wasn't checked systematically, but donors' levels deeper than 0.1 eV were 0.3 eV from measured ones on average, and anion vacancies' 0.5 eV; those tests had no host whose gap r²SCAN closes. Any check of this hybrid's levels against measurement, here or in the notes, used r²SCAN's step from the supercell's highest filled level to the valence-band top. None was repeated with the hybrid's own step, which is used here. That step is calculated in our DFT code, and is taken to be the same in VASP."}, "notes": ["Charges from 0 to −4 were calculated, in a supercell of 56 atoms whose images lie 10.9 Å apart. There, at one mean-value k-point, away from Γ, VASP relaxed 16 defect structures with PBEsol, and then, with r²SCAN, the best at each charge that the defect held. A relaxation stops, often at its first step in the second functional, once it is predicted to gain under 4 meV more in the first or 8 meV in the second, and that gain is counted. One that runs out of steps may have up to 50 meV left. The size correction (after Kumagai and Oba) uses a static permittivity of 19 to 32 by axis, from our DFT code's perturbation theory with r²SCAN. That functional gives this crystal next to no gap, so the permittivity is a rough one, from a coarse k-mesh that avoids the points of high symmetry.", "Each charge's spin was chosen at a k-point that splits degenerate levels, and in PBEsol unless another came close there, so a higher one may be the true one. Only the nearest neighbours are listed, so longer bonds may be left out.", "The values leave out spin–orbit coupling.", "The remaining notes are on the crystal's structure and ground state.", "r²SCAN puts Cu's and Ag's filled d levels too high, so such a compound's gap is typically 0.6 to 1.1 eV too narrow, and can close."], "caution": "Some of these results are doubtful; see the notes after them.", "structure": {"cell": {"a": 7.692, "b": 7.707, "c": 10.906}, "sites": [["Cu", "4e", 0, 0.25, 0.6198], ["Sc", "4a", 0, 0, 0], ["Hf", "4c", 0.25, 0.25, 0.25], ["Se", "8h", 0, 0.0066, 0.2494], ["Se", "8i", 0.2443, 0.25, 0.0062]], "relaxed_in": "r²SCAN", "starting_structure": "a calculated one from the Alexandria database"}, "values": {"host_band_gap_eV": 0.59, "stable_charges": [0, -1, -2], "further_charges_may_be_stable": true, "transition_levels": [{"charges": "0/-1", "above_valence_band_eV": null, "below_conduction_band_eV": null}, {"charges": "-1/-2", "above_valence_band_eV": 0.51, "below_conduction_band_eV": 0.08}]}, "ground_state": {"method": "r²SCAN", "program": "our DFT code", "energy_above_hull_meV_per_atom": 0, "magnetic_order": "none"}, "notes_on_the_results": {"notes": ["VASP then ran HSE06 on three of the defect's structures and on the perfect cell, with the atoms held. Those are the states that were stable in r²SCAN or might become so, with any other spin that lay lowest in PBEsol but that neither of the two could hold, and the hybrid hasn't tested any other charge. The valence-band top is the perfect cell's highest level, moved by HSE06's own step from its k-point to the true top, and the gap of 0.6 eV is HSE06's by our DFT code. The step from the perfect cell's highest filled level to the valence-band top is 0.27 eV, by two HSE06 runs in our DFT code on r²SCAN's structures: the perfect supercell at its one k-point, and the crystal's own cell on a k-mesh. Having only one k-point shifts that level, usually downwards through the exact exchange, and counting the step from it cancels that error.", "As the Fermi level rises through the gap, the defect's charge goes from 0 to −1, then −2. (0/−1) isn't settled: at a charge of 0, a further hole may well be held like the one before it, but this method can't show by how much. (−1/−2) lies 0.51 eV above the valence-band top and 0.08 eV below the conduction-band bottom. It isn't known whether the defect can turn positive.", "Counting from the valence-band top, the study from r²SCAN's energies, in the same gap, has (0/−1) not settled; (−1/−2) at 0.54 eV.", "At a charge of −2, it has 4 Se at 2.36 to 2.89 Å, where Sc had 6 Se at 2.69 to 2.72 Å (of which 2 Se are now 3.27 to 3.51 Å away), and lies 0.9 Å off the site. At a charge of −1, with one unpaired electron and 45% of the atoms' spin on one Cu, it has 6 Se at 2.58 to 2.89 Å, where Sc had 6 Se at 2.69 to 2.72 Å.", "Where Cu has a partly filled d or f shell, its levels are less sure, since its structures and spins come from semilocal functionals, and a hybrid too can misplace such a shell. That near the conduction-band bottom, and at so high a charge, (−1/−2) may not lie in the gap at all, given the error of the correction for the cell's size.", "These further numbers aren't settled. By HSE06's own states, at 0, −1 and −2, (0/−1) lies 0.06 eV inside the valence band."]}, "run_times": {"this_property": ["Our DFT code, r²SCAN single point (14 atoms, 3×3×3 k-mesh): 18 s on 4 vCPUs (Intel Xeon).", "Our DFT code, HSE06 single point, 2 runs (14 atoms, 48 k-points): 1.9 to 3.6 min each on 16 vCPUs (Intel Xeon).", "Our DFT code, HSE06 single point with band energies (14 atoms, 48 k-points, bands at 4 k-points): 4.6 min on 16 vCPUs (Intel Xeon).", "Our DFT code, r²SCAN single point with band energies (14 atoms, 4×4×4 k-mesh, bands at 4 k-points): 27 s on 4 vCPUs (Intel Xeon).", "Our DFT code, r²SCAN DFPT permittivity and Born charges with their ground state (14 atoms, 3×3×3 k-mesh): 7.3 min on 16 vCPUs (Intel Xeon).", "Our DFT code, r²SCAN DFPT Γ-point phonons with their ground state (14 atoms, 3×3×3 k-mesh): 34 min on 16 vCPUs (Intel Xeon).", "pydefect, finite-size charge corrections, 17 runs: 2 to 3 s each on 4 vCPUs, summing to 41 s.", "Our DFT code, HSE06 single point of the perfect supercell for the step to the valence-band top (56 atoms, 1 k-point): 57 s on 16 vCPUs (Intel Xeon).", "Our DFT code, HSE06 single point with band edges for the step to the valence-band top (14 atoms, 80 k-points): 73 s on 16 vCPUs (Intel Xeon).", "Its runs, timed or not, include those on the perfect crystal, and the semilocal search for the defect's structures."]}}